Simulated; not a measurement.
{"formula": "Bi2O2(SO4)", "space_group": "C2/c", "property": "point defect", "of": {"defect": "interstitial O"}, "method": {"name": "r²SCAN supercell at one k-point, searched from several starting structures in PBEsol, relaxed in VASP, given its energies by single points in our DFT code, corrected for its size, and set against HSE06's band edges", "program": "VASP 6.6.1 for the supercells' structures, with our DFT code for their energies, our DFT code for the band edges and the permittivity, and pydefect 0.10.1 for the correction", "known_error": "This sort of defect wasn't checked systematically, but donors' levels deeper than 0.1 eV were 0.4 eV from measured ones on average, and anion vacancies' 0.6 eV; formation energies were 0.5 eV off for Schottky and Frenkel pairs, nearly all in halides, and a like calculation of neutral oxygen vacancies was 0.8 eV off. All those tests but the oxygen vacancies' had VASP's energies for the supercells, and not our DFT code's. The cells weren't relaxed again in our DFT code, which would usually change the energies only slightly."}, "notes": ["Charges from +2 to −2 were calculated, in a supercell of 90 atoms whose images lie 9.5 Å apart. There, at one mean-value k-point, away from Γ, VASP relaxed 17 defect structures with PBEsol, and then, with r²SCAN, the best at each charge that the defect held. A relaxation stops, often at its first step in the second functional, once it is predicted to gain under 4 meV more in the first or 8 meV in the second, and that gain is counted. One that runs out of steps may have up to 50 meV left. The size correction (after Kumagai and Oba) uses a static permittivity of 23 to 59 by axis.", "The remaining notes are on the crystal's structure and ground state.", "With spin–orbit coupling a gap in r²SCAN is usually too narrow, so it needn't be nearer the real one than the gap without."], "values": {"host_band_gap_eV": 4.04, "stable_charges": [2, 1, 0, -2], "transition_levels": [{"charges": "+2/+1", "above_valence_band_eV": 0.51, "below_conduction_band_eV": 3.53}, {"charges": "+1/0", "above_valence_band_eV": 0.6, "below_conduction_band_eV": 3.43}, {"charges": "0/-2", "above_valence_band_eV": 1.73, "below_conduction_band_eV": 2.31}], "formation_energy_with_fermi_level_at_valence_band_top_eV": {"+2": 1.41, "+1": 1.92, "0": 2.52, "-1": 4.43, "-2": 5.97}, "formation_energy_with_fermi_level_in_mid_gap_eV": 1.93, "growth_for_these_energies": {"favours_the_defect": "most", "chemical_potentials_from_elements_at_0_K_eV": {"O": -1.1}, "in_equilibrium_with": ["O₂ gas at 1000 K and 1 bar"]}, "opposite_growth": {"chemical_potentials_from_elements_at_0_K_eV": {"O": -2.02}, "in_equilibrium_with": ["solid Bi₂O₂S from the Materials Project"], "adds_to_formation_energy_eV": 0.92}, "unpaired_electrons": {"+2": 2, "+1": 1, "0": 0, "-2": 0}}, "structure": {"cell": {"a": 14.227, "b": 4.229, "c": 8.191, "beta": 106.66}, "sites": [["Bi", "8f", 0.1678, -0.0115, 0.0833], ["S", "4e", 0, 0.4499, 0.25], ["O", "8f", 0.0084, 0.246, 0.4006], ["O", "8f", 0.09, 0.3561, 0.7826], ["O", "8f", 0.248, 0.4735, 0.622]], "relaxed_in": "r²SCAN", "starting_structure": "a calculated one from the Open Quantum Materials Database"}, "ground_state": {"method": "r²SCAN", "program": "our DFT code", "energy_above_hull_meV_per_atom": 0, "magnetic_order": "none"}, "notes_on_the_results": {"notes": ["Aligned by the mean electrostatic potential, HSE06's valence-band top lies 0.52 eV below r²SCAN's, and its conduction-band bottom 0.19 eV above r²SCAN's, whose gap is 3.32 eV with the supercell's settings. These values leave out spin–orbit coupling, which narrows the ground state's gap by 0.65 eV. Unless it is said below, a deep level stays put while those edges move, so its depth changes by that edge's shift.", "The formation energies and levels are from single points in our DFT code with r²SCAN, at the same k-point, on the structures that VASP relaxed: the perfect cell's and the defect's at charges of +2, +1, 0, −1 and −2. The elements' energies are our DFT code's too, as the chemical potentials are. The structures, the spins, the orbitals that decide which states count and the relaxation that follows a capture are VASP's. So are r²SCAN's own gap and band edges above.", "The level (0/−2) takes more than one electron at once (negative U), and there the charge −1 lies 0.19 eV higher.", "At a charge of −2, it has 3 Bi at 2.19 Å and 4 O at 2.39 to 2.66 Å, and one O atom has moved 1.0 Å away from it. At a charge of 0, it has 1 O at 1.49 Å, and one O atom has moved 0.8 Å away from it. At a charge of +1, with one unpaired electron and 44% of the atoms' spin on three O, it has 1 O at 1.43 Å, and one O atom has moved 0.7 Å away from it. At a charge of +2, with two unpaired electrons and 53% of the atoms' spin on two O, it has 1 O at 1.32 Å.", "From its element at 0 K, whatever else that would form, it costs 1.10 eV less.", "At a charge of 0 the defect can capture an electron from the conduction-band bottom, which frees 2.12 eV. Its luminescence isn't settled, since with the atoms held the charge of −1 didn't stay on the defect, so these numbers are only for information. The atoms then move, by 5.9 amu^½ Å in mass-weighted distance, and give 2.53 eV to phonons, which is more than that, so it gives off no light. Of that relaxation, 0.22 eV is the correction for the cell's size, mostly for the ions' polarisation beyond it. The motion and its forces are only those within the cell. By the forces that set off that motion, the phonons' mean energy is 4 meV, and so the Huang–Rhys factor is 577. The two states' parabolas cross 0.02 eV up, which is the classical barrier to capture without light. Any error in HSE06's gap passes into these energies. This capture is at the level (0/−1), 1.91 eV above the valence-band top and 2.12 eV below the conduction-band bottom. That isn't among the levels above, since the state at a charge of −1 misses being stable by 0.19 eV where it comes nearest. In that state, with one unpaired electron and 84% of the atoms' spin on two O, it has 2 O at 2.08 to 2.45 Å and 3 Bi at 2.24 to 2.29 Å, and one O atom has moved 0.8 Å away from it.", "O₂ is taken as no richer than at 1000 K and 1 bar, and all else is at 0 K. With the Fermi level less than 1.05 eV below the conduction-band bottom its energy is below zero, so it would form until it had pushed the Fermi level back.", "The level (+2/+1) lies inside r²SCAN's own valence band, and would leave the gap if it moved with that edge to HSE06's. The charge +1 is stable by only 0.05 eV, which is within this method's error, so it may not be stable at all. Each charge's spin was chosen in PBEsol, at a k-point that splits degenerate levels, so a higher one may be the true one. Only its likeliest places were calculated, so a lower one may have been missed. Only the nearest neighbours are listed, so longer bonds may be left out. In such a compound of Bi, HSE06's gap may be too wide as well as too narrow, and the levels' depths err with it. The edges' error also passes into the formation energies of charged states, and of those with a shallow or localised carrier.", "The remaining notes are on the crystal's structure and ground state.", "Without spin–orbit coupling, a wide gap in r²SCAN of an oxide of Bi is typically within about 10% of the measured edge of absorption."]}, "run_times": {"this_property": ["Our DFT code, r²SCAN single point, 7 runs: from 14 s (18 atoms, 36 k-points) to 3.4 min (91 atoms, 1 k-point, spin-polarised, charged cell) on 4 vCPUs (Intel Xeon), summing to 15 min.", "Our DFT code, HSE06 single point with band energies (18 atoms, 25 k-points, bands at 5 k-points): 57 s on 16 vCPUs (AMD EPYC).", "Our DFT code, r²SCAN single point with band energies (18 atoms, 80 k-points, bands at 4 k-points): 14 s on 4 vCPUs (AMD EPYC).", "Our DFT code, r²SCAN DFPT Γ-point phonons, permittivity and Born charges with their ground state (18 atoms, 36 k-points, further k-points of its own for the field's response): 30 s on 16 vCPUs (AMD EPYC).", "Our DFT code, r²SCAN DFPT Γ-point phonons with their ground state (18 atoms, 144 k-points): 60 s on 16 vCPUs (AMD EPYC).", "pydefect, finite-size charge corrections, 19 runs: 2 to 4 s each on 4 vCPUs, summing to 45 s.", "Its runs, timed or not, include those on the perfect crystal, and any on an element, but not those behind its hull of competing phases."]}}